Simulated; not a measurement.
{"series": "Pd adatoms on metals' bcc (211) faces", "what_changes": "the substrate's metal", "about": "These values are gathered from the members' own records, and the series may have further members that aren't given here. A pair of members is compared in the methods that have both. The methods disagree on it if two put it in opposite orders, each by more than any stated margin, and it's otherwise too close to tell if one is within that margin. Signs are counted likewise. A percentage is null where the mean size is within the margin. Agreement between methods doesn't show that they're right.", "quantities": [{"quantity": "barrier for hopping, in the easiest direction, in eV", "methods_and_checks": ["Plane-wave PAW in the DFT code. Sites and paths were searched on a learned potential that was corrected to each member's first method, and were converged in every semilocal one, while any hybrid's values are single points. A barrier for hopping is the highest saddle on the lowest route that was found from the adatom's lowest site to a copy of it, less that site's energy. On flat faces, mostly of metals, r²SCAN+rVV10's barriers have a median error of 26% against 87 measurements, which misses our mark of 20%."], "members": [{"member": "Mo(211)", "note": "Its own record lists a doubt.", "r²SCAN+rVV10": 0.302, "PBEsol": 0.293, "RPBE": 0.238}, {"member": "W(211)", "note": "Its own record lists a doubt.", "PBEsol": 0.341, "r²SCAN+rVV10": 0.338, "RPBE": 0.276}], "agreement": {"margin": 0.02, "all methods": {"on_each_member's_sign": {"agree": 2, "disagree": 0}, "on_each_pair's_order": {"agree": 1, "disagree": 0}}, "PBEsol against r²SCAN+rVV10": {"on_each_member's_sign": {"agree": 2, "disagree": 0}, "on_each_pair's_order": {"agree": 1, "disagree": 0}, "mean_difference": -0.003, "mean_absolute_difference_as_percent_of_the_mean_size": 1.9, "mean_absolute_difference_in_changes_between_members_as_percent_of_their_mean_size": 33.3}, "RPBE against r²SCAN+rVV10": {"on_each_member's_sign": {"agree": 2, "disagree": 0}, "on_each_pair's_order": {"agree": 1, "disagree": 0}, "mean_difference": -0.063, "mean_absolute_difference_as_percent_of_the_mean_size": 19.7, "mean_absolute_difference_in_changes_between_members_as_percent_of_their_mean_size": 5.6}}}, {"quantity": "barrier for hopping, in any other direction, in eV", "methods_and_checks": ["Plane-wave PAW in the DFT code. Sites and paths were searched on a learned potential that was corrected to each member's first method, and were converged in every semilocal one, while any hybrid's values are single points. A barrier for hopping is the highest saddle on the lowest route that was found from the adatom's lowest site to a copy of it, less that site's energy. On flat faces, mostly of metals, r²SCAN+rVV10's barriers have a median error of 26% against 87 measurements, which misses our mark of 20%."], "members": [{"member": "Mo(211)", "note": "Its own record lists a doubt.", "r²SCAN+rVV10": 1.28, "PBEsol": 1.324, "RPBE": 1.023}, {"member": "W(211)", "note": "Its own record lists a doubt.", "PBEsol": 1.135, "r²SCAN+rVV10": 1.053, "RPBE": 0.813}], "agreement": {"margin": 0.02, "all methods": {"on_each_member's_sign": {"agree": 2, "disagree": 0}, "on_each_pair's_order": {"agree": 1, "disagree": 0}}, "PBEsol against r²SCAN+rVV10": {"on_each_member's_sign": {"agree": 2, "disagree": 0}, "on_each_pair's_order": {"agree": 1, "disagree": 0}, "mean_difference": 0.063, "mean_absolute_difference_as_percent_of_the_mean_size": 5.4, "mean_absolute_difference_in_changes_between_members_as_percent_of_their_mean_size": 16.7}, "RPBE against r²SCAN+rVV10": {"on_each_member's_sign": {"agree": 2, "disagree": 0}, "on_each_pair's_order": {"agree": 1, "disagree": 0}, "mean_difference": -0.249, "mean_absolute_difference_as_percent_of_the_mean_size": 21.3, "mean_absolute_difference_in_changes_between_members_as_percent_of_their_mean_size": 7.5}}}, {"quantity": "adsorption energy, in eV", "methods_and_checks": ["Plane-wave PAW in the DFT code. Sites and paths were searched on a learned potential that was corrected to each member's first method, and were converged in every semilocal one, while any hybrid's values are single points. An adsorption energy is from the clean slab and the free atom, and is negative where the atom binds. Against 26 measured adsorption energies of metal atoms, nearly all on metals, r²SCAN+rVV10's median error is 26% (0.53 eV; always guessing the measured median gives 15%), and it binds too strongly in 21. That misses our mark of 10%."], "members": [{"member": "Mo(211)", "note": "Its own record lists a doubt.", "r²SCAN+rVV10": -5.119, "PBEsol": -5.177, "RPBE": -3.996}, {"member": "W(211)", "note": "Its own record lists a doubt.", "PBEsol": -5.338, "r²SCAN+rVV10": -5.284, "RPBE": -4.136}], "agreement": {"margin": 0.02, "all methods": {"on_each_member's_sign": {"agree": 2, "disagree": 0}, "on_each_pair's_order": {"agree": 1, "disagree": 0}}, "PBEsol against r²SCAN+rVV10": {"on_each_member's_sign": {"agree": 2, "disagree": 0}, "on_each_pair's_order": {"agree": 1, "disagree": 0}, "mean_difference": -0.056, "mean_absolute_difference_as_percent_of_the_mean_size": 1.1, "mean_absolute_difference_in_changes_between_members_as_percent_of_their_mean_size": 2.4}, "RPBE against r²SCAN+rVV10": {"on_each_member's_sign": {"agree": 2, "disagree": 0}, "on_each_pair's_order": {"agree": 1, "disagree": 0}, "mean_difference": 1.14, "mean_absolute_difference_as_percent_of_the_mean_size": 21.8, "mean_absolute_difference_in_changes_between_members_as_percent_of_their_mean_size": 15.2}}}]}